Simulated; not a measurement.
{"formula": "AgZn2InTe4", "space_group": "I-42m", "property": "point defect", "of": {"defect": "Mn on Zn's site"}, "method": {"name": "HSE06 supercell at one k-point, with the atoms held where r²SCAN+rVV10 left them after a search in PBEsol, and corrected for its size", "program": "VASP 6.6.1, with our DFT code for the band gap and the permittivities, and pydefect 0.10.1 for the correction", "known_error": "Twelve levels of V to Ni in five semiconductors, none an oxide or halide, lay 0.2 eV too near the valence band on average and up to 0.75."}, "notes": ["Charges from +3 to −1 were calculated, in a supercell of 48 atoms whose images lie 11.7 Å apart. There, at one mean-value k-point, away from Γ, VASP relaxed 26 defect structures with PBEsol, and then, with r²SCAN+rVV10, the best at each charge that the defect held. A relaxation stops, often at its first step in the second functional, once it is predicted to gain under 4 meV more in the first or 8 meV in the second, and that gain is counted. One that runs out of steps may have up to 50 meV left. The size correction (after Kumagai and Oba) uses a static permittivity of 11.1 to 11.4 by axis.", "Where Mn has a partly filled d or f shell, its levels are less sure, since its structures and spins come from semilocal functionals, and a hybrid too can misplace such a shell.", "Only the nearest neighbours are listed, so longer bonds may be left out.", "The remaining notes are on the crystal's structure and ground state.", "r²SCAN+rVV10 puts Cu's and Ag's filled d levels too high, so such a compound's gap is typically 0.6 to 1.1 eV too narrow, and can close.", "With spin–orbit coupling a gap in r²SCAN+rVV10 is usually too narrow, so it needn't be nearer the real one than the gap without."], "structure": {"cell": {"a": 6.259, "c": 12.526}, "sites": [["Ag", "2a", 0, 0, 0], ["Zn", "4d", 0, 0.5, 0.25], ["In", "2b", 0, 0, 0.5], ["Te", "8i", 0.2472, 0.2472, 0.1335]], "relaxed_in": "r²SCAN+rVV10", "starting_structure": "a calculated one from the Materials Project"}, "values": {"host_band_gap_eV": 1.53, "stable_charges": [0], "transition_levels": []}, "ground_state": {"method": "r²SCAN+rVV10", "program": "our DFT code", "energy_above_hull_meV_per_atom": 10, "magnetic_order": "none"}, "notes_on_the_results": {"notes": ["VASP then ran HSE06 on four of the defect's structures and on the perfect cell, with the atoms held. Those are the states that were stable in r²SCAN or might become so, with any other spin that lay lowest in PBEsol but that neither of the two could hold, and the hybrid hasn't tested any other charge. The valence-band top is the perfect cell's highest level, moved by r²SCAN's step from its k-point to the true top, and the gap of 1.5 eV is HSE06's by our DFT code. These values leave out spin–orbit coupling, which narrows the ground state's gap by 0.24 eV.", "The defect is neutral at every Fermi level, with no level found in the gap. No positive state was found to be stable in the gap (though the crossing (+1/0) lies only 0.26 eV inside the valence band). No negative state was found to be stable in the gap.", "Counting from the valence-band top, the study from r²SCAN+rVV10's energies, in the same gap, has no level in the gap.", "At a charge of 0, with five unpaired electrons and 98% of the atoms' spin on one Mn, it has 4 Te at 2.72 Å, where Zn had 4 Te at 2.65 Å.", "In HSE06 some of the charge is in a band at a charge of +3, so that state is left out."]}, "run_times": {"this_property": ["Our DFT code, r²SCAN single point, 2 runs (8 atoms): 7 s (36 k-points) and 28 s (147 k-points) on 4 vCPUs.", "Our DFT code, r²SCAN single point with band energies, 2 runs (8 atoms, 36 k-points): 11 s (bands at 10 k-points) and 14 s (bands at 39 k-points) on 4 vCPUs (Intel Xeon 6975P-C).", "Our DFT code, HSE06 single point with band energies (8 atoms, 75 k-points, bands at 3 k-points): 88 s on 16 vCPUs (AMD EPYC).", "Our DFT code, r²SCAN single point with band energies (8 atoms, 75 k-points, bands at 4 k-points): 11 s on 4 vCPUs (AMD EPYC).", "Our DFT code, r²SCAN DFPT Γ-point phonons, permittivity and Born charges with their ground state (8 atoms, 5×5×5 k-mesh, 7×7×7 k-mesh for the density and further k-points of its own for the field's response): 1.7 min on 16 vCPUs (AMD EPYC).", "pydefect, finite-size charge corrections, 30 runs: 2 to 4 s each on 4 vCPUs (AMD EPYC), summing to 70 s.", "Its runs, timed or not, include those on the perfect crystal, and the semilocal search for the defect's structures."]}}